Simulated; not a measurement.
{"formula": "Sr2As", "space_group": "I4/mmm", "property": "surface energy and work function", "of": {"face": "(1 0 1)", "termination": "half a plane of Sr, with Sr at 0.84 Å and As at 1.69 Å beneath it as cut"}, "method": {"name": "r²SCAN+rVV10 on a slab", "program": "dft", "known_error": "In our r²SCAN tests, work functions were 0.2 eV too low on average and up to 0.7 (37 faces of 16 crystals), and five elements' mean surface energies within 21% of measurement; compounds' are untested."}, "notes": ["Those differ slightly, which adds to the error of any difference between the runs, and can by itself fail a check.", "The surface stress is rough: in our test on one face of a metal, it went from 0.8 to 1.9 N/m with the mesh and the thickness.", "The cut leaves half of one plane on each side, and a face that ends in a whole plane can have very different values.", "The cut breaks 14.3 Sr–As (3.29 to 3.49 Å) bonds per nm², for the two new faces together.", "The slab is bare and stoichiometric. A learned potential (PET-OMat) chose its cut and starting positions, from which r²SCAN+rVV10 relaxed it, with its middle held. A reconstruction may have been missed, and no other thickness was tried."], "caution": "Some of these results are doubtful; see the notes after them.", "structure": {"cell": {"a": 4.798, "c": 16.828}, "sites": [["Sr", "4c", 0, 0.5, 0], ["Sr", "4e", 0, 0, 0.181], ["As", "4e", 0, 0, 0.3663]], "relaxed_in": "r²SCAN+rVV10", "starting_structure": "a calculated one from the Materials Project", "slab": {"atoms": 36, "thickness_A": 13.8, "surface_cell": {"a": 4.8, "b": 17.5, "gamma": 90.0}}}, "values": {"surface_energy_J_per_m2": 0.52, "work_function_eV": 2.69, "tensile_surface_stress_averaged_over_directions_N_per_m": 1.0, "outer_atoms_move_out_from_slab_middle_A": {"Sr": 0.95}}, "ground_state": {"method": "r²SCAN+rVV10", "program": "dft", "energy_above_hull_meV_per_atom": 87, "magnetic_order": "none"}, "notes_on_the_results": {"notes": ["Relaxing moves Sr atoms by up to 2.5 Å, so the values are of a face that has rearranged, and may no longer end as it was cut.", "Another cut of this face gives 0.51 J/m², as the mean of its two sides."]}, "run_times": {"this_property": ["The learned potential PET-OMat, first guess at the structure, which DFT may not use (6 atoms): 7 s on 4 vCPUs (Intel Xeon).", "The learned potential PET-OMat, screening and relaxations of candidate slabs, 3 runs (at most 112 atoms): from 29 s (1 face) to 5.7 min (12 faces) on 16 vCPUs (AMD EPYC), summing to 7.0 min.", "r²SCAN+rVV10 relaxation in a fixed cell (30 atoms, 36 k-points, cell with vacuum, 7 steps): 1.9 min on 16 vCPUs (AMD EPYC).", "r²SCAN+rVV10 single point (30 atoms, 64 k-points, cell with vacuum): 5 s on one H100 GPU.", "r²SCAN+rVV10 single point, 4 runs: from 27 s (6 atoms, 1,152 k-points) to 1.8 min (12 atoms, 720 k-points) on 4 vCPUs, summing to 3.8 min.", "r²SCAN+rVV10 relaxation in a fixed cell (18 atoms, 32 k-points, cell with vacuum, 13 steps): 14 min on 16 vCPUs (AMD EPYC).", "r²SCAN+rVV10 single point, 2 runs (cell with vacuum): 19 s (12 atoms, 144 k-points) and 2.1 min (18 atoms, 72 k-points) on 16 vCPUs (AMD EPYC).", "r²SCAN+rVV10 relaxation in a fixed cell, 3 runs (cell with vacuum): from 11 s (12 atoms, 64 k-points, 4 steps) to 93 s (24 atoms, 32 k-points, 7 steps) on 16 vCPUs (AMD EPYC), summing to 3.2 min.", "r²SCAN+rVV10 single point, 3 runs: from 41 s (12 atoms, 576 k-points) to 67 s (36 atoms, 48 k-points, cell with vacuum) on 16 vCPUs (AMD EPYC), summing to 2.8 min.", "Together these used 8.5 vCPU-hours and 5 s of an H100.", "These runs were for 5 cuts of its faces together."]}}